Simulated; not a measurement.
{"formula": "ZrMnNi", "space_group": "Imma", "property": "electric field gradients and quadrupole couplings", "method": {"name": "r²SCAN", "program": "our DFT code", "known_error": "In our tests on 74 crystals, none a known magnet or with a U, 83 quadrupole couplings lay typically 10% from the measured ones, but small ones can be far off, and in four salts with nearly degenerate d orbitals Fe's Mössbauer splittings were mostly 1.6 to 3 times too large."}, "notes": ["The gradients are for atoms at rest. Vzz is the tensor's principal value of largest size. A coupling is the size of eQVzz/h, for the isotope's tabulated quadrupole moment Q (Stone, IAEA, INDC(NDS)-0833, 2021).", "The gradient at Ni is less sure than the known error says. In our repeats of gradients over 0.3 × 10²¹ V/m² that passed our other checks, our DFT code's and VASP's sizes differed by over a quarter at 17 of 48 sites of Ni and 12 of 44 of Ir, against 4% of all others.", "The gradients are those of the magnetic state, whose order, uneven filling of the orbitals or slight distortion can give a site a gradient or an asymmetry that the structure's symmetry forbids. Where it makes a site's atoms differ, the largest is given. An NQR line leaves out the hyperfine field of that order, which would split it.", "The remaining notes are on the crystal's structure and ground state.", "r²SCAN can give a metal moments that are too large, or that the real one lacks, and can choose the wrong order.", "r²SCAN's large moments on Mn made several metals' volumes over 5% too large in our tests."], "caution": "Some of these results are doubtful; see the notes after them.", "values": {"sites": {"Zr": {"Vzz_1e21_V_per_m2": 1.88, "asymmetry": 0.65, "isotope": "91Zr", "quadrupole_coupling_size_MHz": 7.99, "highest_NQR_line_MHz": 2.24}, "Mn": {"Vzz_1e21_V_per_m2": -2.31, "asymmetry": 0.14, "Vzz_axis": "at 36° to its shortest bond (to Ni)", "isotope": "55Mn", "quadrupole_coupling_size_MHz": 18.4, "highest_NQR_line_MHz": 5.51}, "Ni": {"Vzz_1e21_V_per_m2": -1.2, "asymmetry": 0.32, "isotope": "61Ni", "quadrupole_coupling_size_MHz": 4.71, "highest_NQR_line_MHz": 2.39}}}, "structure": {"cell": {"a": 5.054, "b": 5.158, "c": 7.013}, "sites": [["Zr", "4e", 0, 0.25, 0.6232], ["Mn", "4a", 0, 0, 0], ["Ni", "4c", 0.25, 0.25, 0.25]], "relaxed_in": "r²SCAN", "starting_structure": "a calculated one from the Alexandria database"}, "ground_state": {"method": "r²SCAN", "program": "our DFT code", "energy_above_hull_meV_per_atom": 5, "magnetic_order": "ferrimagnetic"}, "notes_on_the_results": {"notes": ["Among the atoms of Mn, Vzz lies along 2 different directions.", "By Löwdin's projections, Mn's d orbitals hold 5.69 electrons, and dxy + dx²−y² − (dxz + dyz)/2 − dz² is +0.01, with z along the axis of Vzz. These counts move charge from anions to cations, so they compare only between sites with like neighbours, and to about 0.03 electron. A positive imbalance makes Vzz more positive, but uneven p orbitals, which aren't counted, often outweigh it.", "At Zr and Ni, a coarser mesh of k-points may change the gradient by up to a quarter, or by 0.04 × 10²¹ V/m² where it is small.", "The remaining notes are on the crystal's structure and ground state.", "Learned potentials relaxed some other structures of this formula and put them higher, and DFT didn't calculate them, so one may still be lower."]}, "run_times": {"this_property": ["Our DFT code, r²SCAN single point with electric field gradients, 2 runs (6 atoms, spin-polarised): 60 s (16×16×16 k-mesh) and 60 s (2,025 k-points) on 16 vCPUs.", "Our DFT code, r²SCAN single point (6 atoms, 10×10×10 k-mesh, spin-polarised): 3.0 min on 4 vCPUs (Intel Xeon).", "Together these used 44 vCPU-minutes."]}}